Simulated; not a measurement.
{"formula": "Hf3Pd4Bi4", "space_group": "I-42m", "property": "spin–orbit splittings at the band edges", "method": {"name": "r²SCAN with spin–orbit coupling", "program": "dft", "known_error": "In our tests on 11 semiconductors with no atom heavier than tellurium, r²SCAN's split-off energies were typically 5% under the measured ones (in Carrier and Wei, arXiv:cond-mat/0403409), while its gaps are usually too narrow, and its spin splittings have had only one test against measurement (Sakano et al., arXiv:1205.3005)."}, "notes": ["The bands, and so the gap, were made self-consistent with spin–orbit coupling, with no atom moved.", "Coordinates of k are in the reciprocal axes of the conventional cell.", "The remaining notes are on the crystal's structure and ground state.", "Without spin–orbit coupling, the gap in r²SCAN of a compound of Pb, Bi or Po can be far wider than the real one, as it is in PbTe and Bi₂Te₃."], "structure": {"cell": {"a": 6.47, "c": 12.633}, "sites": [["Hf", "2a", 0, 0, 0], ["Hf", "4d", 0, 0.5, 0.25], ["Pd", "8i", 0.2327, 0.2327, 0.1304], ["Bi", "4c", 0, 0.5, 0], ["Bi", "4e", 0, 0, 0.2689]], "relaxed_in": "r²SCAN", "starting_structure": "a calculated one from the Open Quantum Materials Database"}, "values": {"r²SCAN_gap_without_the_coupling_eV": 0.29, "r²SCAN_gap_with_the_coupling_eV": 0.28, "valence_top_at": "near k = (0.52, 0.48, 0)", "conduction_bottom_at": "near k = (0.01, 0, 0.99)", "valence_spin_splitting_meV": 30, "valence_spin_splitting_coefficient_α_eV_Å": 0.54, "conduction_spin_splitting_meV": 11, "conduction_spin_splitting_coefficient_α_eV_Å": 0.54}, "ground_state": {"method": "r²SCAN", "program": "dft", "energy_above_hull_meV_per_atom": 0, "magnetic_order": "none"}, "notes_on_the_results": {"notes": ["Without the coupling, neither edge is a threefold level that lies clear of the other bands, so no split-off energy is given.", "Spins at the valence edge: the band's two branches lie 30 meV apart. The edge lies 0.029 Å⁻¹ from the zone-boundary point k = (0.5, 0.5, 0), where time reversal makes them meet, and 7.9 meV higher than the band there. Near that point they part by 2αk, with a linear coefficient α of 0.54 eV Å along [1 −1 0], 0.14 along [1 1 0], and next to nothing at right angles to both. The spins keep mostly to one axis, along [1 1 0]. Their component along it makes up 94% of their squared length, with each direction of k weighted by its splitting squared. The points that are equivalent to it, or nearly, have other axes, and over them all the share is 50%. Rashba's pattern makes up 74% of the spins' squared length, with the same weights.", "Spins at the conduction edge: the band's two branches lie 11 meV apart. The edge lies 0.011 Å⁻¹ from the zone-boundary point k = (0, 0, 1), where time reversal makes them meet, and 2.7 meV lower than the band there. Near that point they part by 2αk, with a linear coefficient α of 0.54 eV Å across [0 0 1] and next to nothing along it. The spins turn the opposite way to k as k goes round the point, in Dresselhaus's pattern. Their component along any one axis makes up at most 50% of their squared length, with each direction of k weighted by its splitting squared. Rashba's pattern makes up 0% of the spins' squared length, with the same weights."]}, "run_times": {"this_property": ["r²SCAN+SOC single point with band energies (11 atoms, 75 k-points, with a search for the band edges over many further k-points): 56 s on 16 vCPUs (AMD EPYC)."]}}